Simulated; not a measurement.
{"material": "amorphous Sn₆₀In₄₀ oxide", "nominal_atomic_percent": {"In": 14.29, "O": 64.29, "Sn": 21.43}, "how_its_cells_were_made": "The learned potential PET-MAD-S 1.6 cooled 6 melts of about 98 atoms (starting temperature 3300 to 3700 K) at 73 to 240 K/ps, with its pressure corrected to DFT's, to 45% of their starting temperature, and then to 300 K in a few ps. VASP, in r²SCAN+rVV10 without spin, then relaxed each glass's atoms and volume at 0 K. Springs kept the hot anions from pairing. So fast a quench leaves more disorder than a real glass has, and the composition may really crystallise or unmix.", "cell": "Number 5 of 6. One cell's values scatter about the glass's.", "atoms_in_the_cell": {"In": 14, "O": 63, "Sn": 21}, "structure": {"method": "A learned potential's quench, last relaxed in r²SCAN+rVV10 by our DFT code.", "cubic_cell_side_angstrom": 10.868, "positions_angstrom": {"In": [[3.21, 4.4, 0.91], [9.08, 4.9, 10.24], [5.97, 2.16, 4.1], [1.87, 5.22, 8.2], [4.91, 4.61, 6.12], [8.1, 2.09, 1.44], [7.71, 8.34, 5.06], [8.31, 1.58, 8.85], [10.61, 10.47, 8.0], [9.05, 7.28, 1.68], [1.73, 7.26, 3.52], [4.18, 7.24, 9.57], [8.93, 1.47, 5.33], [10.67, 7.42, 6.87]], "O": [[10.72, 0.49, 4.61], [4.29, 2.92, 10.62], [4.07, 3.71, 7.88], [1.84, 1.34, 5.83], [5.15, 5.48, 10.06], [8.94, 3.64, 8.66], [4.81, 5.11, 2.05], [8.17, 10.45, 4.49], [3.29, 9.12, 5.39], [1.38, 3.29, 0.71], [9.28, 3.68, 5.61], [0.84, 7.09, 8.68], [9.6, 1.19, 7.29], [10.62, 5.94, 0.54], [1.65, 0.41, 8.64], [9.04, 8.66, 6.67], [4.0, 0.77, 7.73], [7.25, 6.0, 2.68], [3.67, 6.32, 7.63], [4.02, 8.91, 8.17], [3.52, 8.03, 2.94], [2.74, 0.19, 3.65], [9.32, 9.33, 9.25], [2.72, 8.61, 10.45], [8.2, 2.65, 3.47], [6.3, 7.99, 6.69], [6.18, 4.25, 4.48], [9.53, 3.54, 1.0], [9.2, 8.09, 3.52], [9.99, 5.21, 3.44], [1.58, 3.11, 8.77], [0.96, 6.51, 5.24], [4.07, 2.75, 5.26], [1.82, 5.6, 2.25], [5.3, 0.23, 4.99], [6.09, 1.88, 2.02], [4.37, 6.34, 5.03], [10.67, 8.61, 0.77], [2.49, 5.84, 10.3], [5.94, 8.42, 3.93], [3.48, 2.55, 2.32], [10.56, 5.31, 7.13], [0.88, 9.29, 6.76], [5.05, 10.75, 10.35], [8.01, 6.46, 0.14], [0.94, 3.34, 3.75], [1.95, 4.07, 6.34], [7.94, 9.15, 1.16], [9.75, 0.37, 1.88], [8.17, 6.11, 5.47], [8.57, 6.58, 8.42], [6.98, 1.98, 5.98], [7.87, 0.72, 10.73], [6.31, 1.95, 8.59], [6.23, 8.25, 9.66], [7.21, 10.42, 7.87], [4.98, 10.34, 1.94], [6.49, 4.68, 7.56], [7.06, 3.85, 10.81], [2.67, 0.65, 0.16], [10.37, 0.89, 10.03], [0.8, 9.09, 3.71], [5.47, 7.47, 1.18]], "Sn": [[6.07, 9.3, 0.52], [8.45, 4.98, 7.18], [9.82, 10.01, 3.43], [1.53, 10.29, 5.17], [4.39, 9.78, 3.76], [1.08, 7.36, 10.62], [4.47, 1.3, 0.99], [5.63, 3.69, 9.22], [6.36, 5.59, 0.79], [9.39, 10.23, 0.19], [2.76, 2.33, 7.27], [7.66, 8.44, 8.24], [5.87, 0.68, 6.98], [4.32, 7.83, 6.5], [8.09, 4.66, 4.04], [2.57, 2.19, 4.04], [0.28, 4.58, 5.3], [0.22, 4.36, 1.96], [3.3, 10.34, 9.34], [5.12, 6.76, 3.16], [1.24, 1.81, 10.23]]}}, "density": {"method": "The volume that VASP's r²SCAN+rVV10 gave after the learned potential's quench.", "known_error": "It was 4% from the measured density (root mean square) in 45 oxide glasses and dense films.", "g_per_cm3": 6.61}, "thermal_conductivity": {"method": "Calculated by the harmonic theory of Allen and Feldman, in r²SCAN+rVV10 without spin, by our plane-wave PAW DFT code. That relaxed the cell's atoms again at its volume, to 0.003 eV/Å, and found its force constants by perturbation theory, at 500 eV and Γ. They were interpolated to 4×4×4 wavevectors, with the long-ranged forces of the Born charges. A mode's diffusivity sums its couplings to the others by the heat flux, and we gave that sum's delta function a Gaussian's standard deviation of 1.1 meV, which is four spacings of the lower half of the modes. The modes have Bose–Einstein statistics, and the structure is frozen at every temperature. Anharmonicity, the long free paths of sound waves, any electrons' heat and a film's interfaces are left out.", "known_error": "It usually reads low, and it failed its check on films. For about 55 bulk oxide glasses at room temperature, it gave a median 0.8 of the measured value, and 0.65 to 1.1 for eight in ten. About a quarter of those were measured as diffusivities, which we multiplied by our own heat capacities. For 19 oxide and nitride films the median was 0.8 too, but that range was 0.5 to 1.6, and it predicted the changes between one laboratory's films no better than assuming none. In–Zn and In–Ga–Zn oxides read 0.45 to 0.75, and no oxide of Hf or Zr could be checked. Other temperatures are nearly unchecked, and the cold values can be much lower still, as Si₃N₄'s was at 100 K.", "cautions": ["Some of these results are doubtful; see the notes after them."], "at_300_k_w_per_m_k": 0.776, "along_x_y_and_z_at_300_k_w_per_m_k": [0.763, 0.781, 0.785], "by_temperature_w_per_m_k": {"100 K": 0.43, "150 K": 0.566, "200 K": 0.661, "250 K": 0.728, "300 K": 0.776, "400 K": 0.835, "500 K": 0.867, "600 K": 0.886}, "notes_on_the_results": {"cautions": ["In this cell, some interpolated modes away from Γ are imaginary, and are left out."]}}, "dielectric_response": {"method": "Perturbation theory in r²SCAN+rVV10 by our DFT code, on a shifted 2×2×2 mesh, with the ions' part from the harmonic modes at Γ. One soft mode can dominate that part in a cell.", "known_error": "These weren't themselves checked against measurements. In 356 oxide cells both constants were a median 2% above those of a method in VASP, whose static constant erred by about 25% against measured oxides. That one was 1.6 to 1.8 times too high for five of nine films with much La or Zr, and only 0.4 to 0.6 of the four highest measured constants, those of Nb₂O₅, SrTa₂O₆, LaLuO₃ and a bismuth borate.", "electronic_dielectric_constant": 4.3, "static_dielectric_constant": 23.1, "mean_born_charges_e": {"In": 3.35, "O": -2.09, "Sn": 4.05}}, "notes_on_the_results": {"remarks": ["1 of the 6 melts showed Bragg peaks at first, and ended amorphous only when cooled again, faster."]}, "run_times": ["r²SCAN+rVV10 relaxation, perturbation theory with a field and Allen–Feldman sums in our DFT code (98 atoms): 648 s on 16 vCPUs (AMD EPYC)."]}